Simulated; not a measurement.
{"formula": "Pt2Al3", "space_group": "P-3m1", "property": "optical response and colour of a metal", "method": {"name": "r²SCAN", "program": "dft", "known_error": "In our tests on 21 metals, its reflectance near 633 nm missed the measured one by 4 percentage points in the median, but by 19 to 28 in copper, TiN and AuAl₂, and in an earlier test by 38 in VN."}, "notes": ["The spectrum is that of independent particles, without local fields or spin–orbit coupling. The free electrons' damping isn't calculated, but taken as 0.1 eV. The transitions between bands are smeared by 0.1 eV, and their lifetimes, which would smooth peaks and dips, are left out.", "A reflectance is a flat surface's at normal incidence, and the colour is that of its mirror reflection in daylight. They and ε are means over polarisations. The film is free-standing and has that mean ε, and the sunlight is AM1.5G. The sphere is far smaller than the wavelength, and a value for a range is a mean over photon energy. The dip is the lowest clear local minimum from 390 to 750 nm, and its place is only rough.", "The lowest plasmon is taken as the first energy at which ε₁ rises through zero with an ε₂ under 2, or under 5 if that zero is sharp. The strongest peak of energy loss can lie far higher. Over 8 eV ε₁ often grazes zero, so the plasmon can be many eV wide, and another zero could have counted. Its energy hasn't been tested against measurement."], "caution": "The crystal's structure or ground state is in some doubt; see the notes after the results.", "values": {"unscreened_plasma_energy_of_free_electrons_eV": 5.54, "least_unscreened_plasma_energy_over_polarisations_eV": 4.31, "polarisation_of_plasmon_and_onset": "across c", "lowest_plasmon_eV": 18.7, "interband_onset_eV": null, "reflectance_percent": {"450 nm": 46, "550 nm": 40, "633 nm": 38, "650 nm": 38}, "permittivity_at_633_nm": {"ε1": 5.6, "ε2": 9.2}, "dip_in_reflectance": {"wavelength_nm": 620, "reflectance_percent": 38}, "interband_ε2": {"0.5 eV": 16, "0.75 eV": 9.4, "1 eV": 12, "1.25 eV": 13, "1.5 eV": 11, "2 eV": 9.2, "3 eV": 11, "5 eV": 7.8}, "colour_CIELAB": {"L*": 70, "a*": -3, "b*": -6, "C*": 6}, "sunlight_absorbed_by_an_opaque_piece_percent": 48, "daylight_through_a_10_nm_film_percent": 34, "width_of_hyperbolic_range_eV": 0.0, "absorption_of_a_small_sphere_in_water_um2_per_um3": {"400 to 700 nm": 16, "700 to 1350 nm": 9.4}, "mean_interband_ε2_from_800_to_2500_nm": 11}, "structure": {"cell": {"a": 4.208, "c": 5.196}, "sites": [["Pt", "2d", "1/3", "2/3", 0.1661], ["Al", "1a", 0, 0, 0], ["Al", "2d", "1/3", "2/3", 0.647]], "relaxed_in": "r²SCAN", "starting_structure": "a calculated one from the Materials Project"}, "ground_state": {"method": "r²SCAN", "program": "dft", "energy_above_hull_meV_per_atom": 0, "magnetic_order": "none"}, "notes_on_the_results": {"notes": ["The DFT code found the electrons' ground state again for the spectrum, with its own PAW datasets, at the structure that an earlier build had relaxed. The spectrum's ε₁ includes, at each photon energy, the part from the empty bands above those that are summed, and from the atoms' cores where their datasets allow that.", "The free electrons' plasma energy is 5.54 eV (6.1 across c and 4.3 along c). The plasmon is given for light polarised across c, where the crystal conducts best. That polarisation's ε₁ first rises through zero at 1.86 eV, but with an ε₂ of 9.0 that is too damped to count as a plasmon. The lowest zero that is sharp, or has little loss, is the plasmon at 18.70 eV.", "Up to 8 eV, the mean ε₂ of the transitions between bands has local peaks of 13 at 1.3 eV, 17 at 2.5 eV and 15 at 3.8 eV. For light polarised across c, the ε₂ of the transitions between bands is already over 1 at 0.3 eV, the lowest energy that is looked at, so no onset is given. A clear window, in which it stays under 1 just above the plasmon, is looked for only where the plasmon lies under 5 eV.", "Between 0.5 and 5 eV, a small sphere of it in water absorbs with its most prominent peak at 1.77 eV, where its cross-section for each volume is 15 μm² per μm³ and ε is −1.8 + 9.4i for the polarisation that absorbs most. By 5 eV that cross-section has risen further, to 63. The sphere's plasmon needs ε₁ near −3.5 and a small ε₂.", "From 3.81 eV to 4.65 eV, ε₁ is negative for one polarisation and positive for another, and that is the widest of several such stretches. But to count as hyperbolic it has to be larger in size than ε₂ in both, and no such range is 0.05 eV wide. Within that stretch it comes nearest at 3.92 eV, where ε is 1.7 + 9.8i across c and −4.0 + 20i along c.", "The remaining notes are on the crystal's structure and ground state.", "Learned potentials relaxed some other structures of this formula and put them higher, and DFT didn't calculate them, so one may still be lower."]}, "run_times": {"this_property": ["r²SCAN single point with independent-particle optics (5 atoms, 900 k-points, 35 empty bands, k·p interpolation between the k-points): 29 s on 16 vCPUs (Intel Xeon)."]}}